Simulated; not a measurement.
{"formula": "Mg6In2N", "space_group": "P4/mmm", "property": "electric field gradients and quadrupole couplings", "method": {"name": "r²SCAN", "program": "dft", "known_error": "In our tests on 74 crystals, 83 quadrupole couplings of various elements lay typically 10% from the measured ones, and within 25% four times in five, though small ones can be far off."}, "notes": ["Spin–orbit coupling is left out, which can move the gradients at and beside In. In our tests it moved some heavy elements' by next to nothing, and Bi's in Bi₂Se₃ by over half."], "caution": "Some of these results are doubtful; see the notes after them.", "structure": {"cell": {"a": 4.415, "c": 8.783}, "sites": [["Mg", "2e", 0, 0.5, 0.5], ["Mg", "2f", 0, 0.5, 0], ["Mg", "2g", 0, 0, 0.2402], ["In", "2h", 0.5, 0.5, 0.2637], ["N", "1a", 0, 0, 0]], "relaxed_in": "r²SCAN", "starting_structure": "a calculated one, made by putting other elements into a structure from the Materials Project or the Crystallography Open Database and relaxing it with the learned potential PET-OMat"}, "values": {"sites": null}, "ground_state": {"method": "r²SCAN", "program": "dft", "energy_above_hull_meV_per_atom": 36, "magnetic_order": "none"}, "notes_on_the_results": {"notes": ["The gradients are for atoms at rest. Vzz is the tensor's principal value of largest size, in 10²¹ V/m², and η its asymmetry. C_Q is the size of eQVzz/h, for ¹¹⁵In, which has spin 9/2 and Q = +772 mb (Stone, IAEA, INDC(NDS)-0833, 2021). A site's number counts its element's sites in the structure's order. None is given as a value, since a gradient at In didn't settle.", "The gradient at In didn't settle, since its Vzz of about +1.14 changes by 0.31 on a coarser mesh of k-points.", "Vzz at other sites: Mg1 −0.24, Mg2 −3.29, Mg3 −2.17, N −0.67.", "At another element's site that isn't called unsure, a coarser mesh of k-points may change the gradient by up to a quarter, or by 0.04 × 10²¹ V/m² where it is small."]}, "run_times": {"this_property": ["r²SCAN single point with electric field gradients (9 atoms, 2,366 k-points): 10 s on 16 vCPUs (AMD EPYC).", "r²SCAN single point with electric field gradients (9 atoms, 1,000 k-points): 18 s on 4 vCPUs (AMD EPYC).", "Together these used 3.9 vCPU-minutes."]}}